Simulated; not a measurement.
{"formula": "MnAu3Zn2", "space_group": "P4/mmm", "property": "magnetic moments under pressure", "method": {"name": "r²SCAN, from cells of slightly less and more volume with the shape and atoms relaxed, at 0 K", "program": "dft", "known_error": "In our tests of r²SCAN on three strongly magnetic metals, the net moment's fall with pressure was within 12% of the measured one in two of them, but three times too small in YFe₂, and in 29 crystals whose d ln m/d ln V was 1 or more, another meta-GGA found no magnetic order in half, and typically differed by a factor of two in the rest."}, "notes": ["The values leave out spin–orbit coupling.", "The remaining notes are on the crystal's structure and ground state.", "r²SCAN can give a metal moments that are too large, or that the real one lacks, and can choose the wrong order."], "structure": {"cell": {"a": 3.181, "c": 9.45}, "sites": [["Mn", "1a", 0, 0, 0], ["Au", "1d", 0.5, 0.5, 0.5], ["Au", "2h", 0.5, 0.5, 0.1733], ["Zn", "2g", 0, 0, 0.3347]], "relaxed_in": "r²SCAN", "starting_structure": "a calculated one from the Alexandria database"}, "values": {"log_moment_slope_with_log_volume": 0.31, "hydrostatic_bulk_modulus_GPa": 129}, "ground_state": {"method": "r²SCAN", "program": "dft", "energy_above_hull_meV_per_atom": 10, "magnetic_order": "ferromagnetic"}, "notes_on_the_results": {"notes": ["With 2% less and more volume (steps of 0.02 in ln V), and the shape and atoms relaxed, in the same magnetic order, the pressure changes by +2.71 and −2.44 GPa, which is a bulk modulus of 129 GPa. Each 1% of volume changes a by 0.35% and c by 0.30%.", "The integral of the spin density's size, which is 0.79 μB per atom, changes by −0.65% when squeezed and by +0.59% when stretched, so d ln m/d ln V is 0.31. The net moment changes by −0.030 and +0.026 μB per formula unit."]}, "run_times": {"this_property": ["r²SCAN relaxation in a fixed cell, 7 runs (6 atoms, 968 k-points, spin-polarised): from 7 s (3 steps) to 15 s (2 steps) on 16 vCPUs (AMD EPYC), summing to 75 s."]}}